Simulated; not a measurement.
{"formula": "Na2Sc2TcO6", "space_group": "C2/m", "property": "refractive index and optical absorption", "method": {"name": "r²SCAN by independent particles, moved to HSE06's gap, without excitons, local fields, phonons or spin–orbit coupling", "program": "dft", "known_error": "We have no test on magnets, and in our tests on 54 other crystals with direct gaps over 1.2 eV, it missed the refractive index measured below the gap by 3% on average."}, "notes": ["In a magnet one shift for all transitions is crude, and those within an ion's own shell, which colour many such crystals, are missing.", "The onsets share the error of HSE06's gap. In our one test on a magnet of a 4d or 5d metal HSE06's gap was about 2 eV wider than the measured one, and in 44 magnetic insulators of 3d metals it missed by 0.7 eV on average.", "The remaining notes are on the crystal's structure and ground state.", "r²SCAN can choose the wrong magnetic order, or give one to a crystal that really has none."], "caution": "The crystal's structure or ground state is in some doubt; see the notes after the results.", "structure": {"cell": {"a": 5.413, "b": 9.305, "c": 5.752, "beta": 107.73}, "sites": [["Na", "4g", 0, 0.1654, 0], ["Sc", "4h", 0, 0.3353, 0.5], ["Tc", "2c", 0, 0, 0.5], ["O", "4i", 0.2542, 0, 0.3046], ["O", "8j", 0.2212, 0.165, 0.6945]], "relaxed_in": "r²SCAN", "starting_structure": "a calculated one from the Alexandria database"}, "values": {"refractive_index_at_long_wavelengths": 1.93, "electronic_permittivity": 3.74, "refractive_index_at_589_nm": 1.98, "refractive_index_at_589_nm_by_polarisation": {"perpendicular to the ab plane": 1.84, "along a": 2.03, "along b": 2.05}, "birefringence_at_long_wavelengths": 0.187, "birefringence_at_589_nm": 0.204, "abbe_number": 31, "onset_of_direct_absorption_at_1_per_μm_eV": 3.75, "onset_above_band_gap_eV": 0.24, "onset_of_direct_absorption_at_10_per_μm_eV": 5.09, "direct_absorption_at_589_nm_per_μm": 0, "efficiency_of_an_ideal_solar_cell_0.5_μm_thick_by_direct_absorption_percent": 0.5}, "ground_state": {"method": "r²SCAN", "program": "dft", "energy_above_hull_meV_per_atom": 37, "magnetic_order": "antiferromagnetic"}, "notes_on_the_results": {"notes": ["Every transition is moved up by 1.36 eV, which makes the least direct gap 3.52 eV, as in HSE06. That is also its band gap.", "The transition across r²SCAN's least direct gap is forbidden or nearly so: its Kane energy 2|p|²/m is under 0.01 eV. No transition at that point up to 3.0 eV higher has a mean Kane energy of 1 eV.", "Some polarisation reaches 1 per μm at 3.64 eV, and each has done so by 5.01 eV. But they don't all reach it at once until 5.27 eV.", "Up to 11 eV, the mean ε₂, smoothed by 0.1 eV, has 5 peaks, of which the lowest in energy and the most prominent are 0.12 at 3.8 eV, 3.9 at 5.9 eV, 5.4 at 8.7 eV and 5.6 at 10.6 eV.", "The remaining notes are on the crystal's structure and ground state.", "Without a U, the gap in r²SCAN of a compound with moments on an open d shell can be several times too narrow."]}, "run_times": {"this_property": ["HSE06 single point with band energies (22 atoms, 30 k-points, bands at 6 k-points, spin-polarised): 67 s on 16 vCPUs (Intel Xeon).", "r²SCAN single point with independent-particle optics (22 atoms, 147 k-points, 183 bands, k·p interpolation between the k-points, spin-polarised): 1.9 min on 16 vCPUs (Intel Xeon).", "r²SCAN single point with independent-particle optics (22 atoms, 147 k-points, 1 k-point for the optics, 61 empty bands, spin-polarised): 43 s on 16 vCPUs (Intel Xeon).", "Together these used 60 vCPU-minutes."]}}